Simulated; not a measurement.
{"material": "amorphous La₄₃Al₂₂Hf₁₈Zr₁₇ oxynitride with 46% N", "family": "amorphous high-κ oxides", "design": {"base": "La", "second": "Zr", "second_percent": 17, "third": "Hf", "third_percent": 18, "fourth": "Al", "fourth_percent": 22, "nitrogen": 46}, "nominal_atomic_percent": {"Al": 9.31, "Hf": 7.62, "La": 18.21, "N": 26.52, "O": 31.14, "Zr": 7.2}, "method": "The learned potential PET-MAD-S 1.6 cooled 6 melts of about 99 atoms (starting temperature 3800 to 4400 K) at 83 to 98 K/ps, with its pressure corrected to DFT's, to 45% of their starting temperature, and then to 300 K in a few ps. r²SCAN+rVV10 then relaxed each glass's atoms and volume at 0 K. Springs kept the hot anions from pairing. So fast a quench leaves more disorder than a real glass has, and the composition may really crystallise or unmix. VASP then calculated the cells in r²SCAN+rVV10 at one k-point, without spin. A learned potential proposes how the ions follow a strain or a field, and directions in which it slides are pinned. That can leave one cell's modulus a fifth too high. The moduli are Voigt's averages, an upper bound. Neighbours are counted within 1.32 times the cation's usual distance to its three nearest anions, and their means are over the cations. The mean bond length averages each kind of bond's median. The formation energy is from the elements' crystals and molecules, with no correction. The electrons' responses are plain r²SCAN's. The spectrum is of independent electrons on a finer mesh, with the empty bands raised by HSE06's shift. Tauc's line is fitted where α is 30,000 to 200,000 per cm, and no gap is given where it ends well below the cells' lowest transitions. The index is at 633 nm, from ε∞ in a finite field, with that spectrum's dispersion.", "check_against_measurements": {"summary": "Against measurements on dense films and bulk glasses of oxides and oxynitrides, this method's mean error, and its root-mean-square error in a change, were: density 1% low and 5% (45 cases); Young's modulus 18% low and 21% (29 cases); index 1% high and 3% (34 cases); dielectric constant κ 3% low and 37% (76 cases); Tauc gap 13% low and 23% (31 cases, and 1 with no value). Over amorphous materials of all sorts, they were 1% high and 2% for 50 bond lengths, and 1% high and 13% for 53 coordination numbers. No formation energy or thermal conductivity was compared.", "properties": {"density": {"bar": "met", "least_change_taken_as_resolved": "12%"}, "Young's modulus": {"bar": "missed, with an error in a change of 21% (23% among films), against a bar of 11% and 64% for predicting no change", "least_change_taken_as_resolved": "26%"}, "refractive index": {"bar": "missed, with an error in a change of 4.1% among films, against a bar of 3.5% and 19% for predicting no change", "least_change_taken_as_resolved": "7%"}, "dielectric constant κ": {"bar": "missed, with an error in a change of 37% (45% among films), against a bar of 15% and 90% for predicting no change", "least_change_taken_as_resolved": "57%"}, "Tauc gap": {"bar": "missed, with an error in a change of 23%, against a bar of 9% and 39% for predicting no change", "least_change_taken_as_resolved": "26%"}, "mean bond length": {"bar": "missed, with an error in a change of 2.7% among films, against a bar of 2% and 22% for predicting no change", "least_change_taken_as_resolved": "4%"}, "mean coordination number": {"bar": "missed, with an error in a change of 13% (15% among films), against a bar of 10% and 69% for predicting no change", "least_change_taken_as_resolved": "17%"}}}, "known_limit": "In the comparison with measurements, five of nine films with much La or Zr had a calculated κ of 1.6 to 1.8 times the measured one, though two of LaLuO₃ had a third too little. So a rise in κ that comes from adding either may not be real.", "density_g_per_cm3": {"mean": 6.188, "standard_error": 0.049, "cells": 6}, "youngs_modulus_gpa": {"mean": 105.744, "standard_error": 3.432, "cells": 6}, "refractive_index": {"mean": 2.33, "standard_error": 0.013, "cells": 4}, "static_dielectric_constant": {"mean": 22.944, "standard_error": 0.626, "cells": 4}, "tauc_gap_ev": {"mean": 3.108, "standard_error": 0.043, "cells": 4}, "mean_coordination": {"mean": 5.524, "standard_error": 0.066, "cells": 6}, "mean_bond_length_angstrom": {"mean": 2.277, "standard_error": 0.005, "cells": 6}, "formation_energy_ev_per_atom": {"mean": -2.621, "standard_error": 0.009, "cells": 6}, "neighbours": {"Al": {"N": {"number": 2.214, "median_distance_angstrom": 1.864}, "O": {"number": 1.804, "median_distance_angstrom": 1.782}}, "Hf": {"N": {"number": 3.356, "median_distance_angstrom": 2.111}, "O": {"number": 1.911, "median_distance_angstrom": 2.107}}, "La": {"N": {"number": 2.519, "median_distance_angstrom": 2.572}, "O": {"number": 3.917, "median_distance_angstrom": 2.499}}, "N": {"Al": {"number": 0.785, "median_distance_angstrom": 1.864}, "Hf": {"number": 0.956, "median_distance_angstrom": 2.111}, "La": {"number": 1.722, "median_distance_angstrom": 2.572}, "Zr": {"number": 0.785, "median_distance_angstrom": 2.14}}, "O": {"Al": {"number": 0.546, "median_distance_angstrom": 1.782}, "Hf": {"number": 0.465, "median_distance_angstrom": 2.107}, "La": {"number": 2.286, "median_distance_angstrom": 2.499}, "Zr": {"number": 0.6, "median_distance_angstrom": 2.128}}, "Zr": {"N": {"number": 2.884, "median_distance_angstrom": 2.14}, "O": {"number": 2.581, "median_distance_angstrom": 2.128}}}, "spectrum": {"note": "Near and below the gap it includes the defect states that so fast a quench leaves.", "photon_energy_ev": [2.1, 2.6, 3.1, 3.6, 4.1, 4.6, 5.1, 5.6, 6.1], "epsilon_2": [0.0, 0.0, 0.041, 0.465, 1.299, 2.583, 3.762, 4.537, 4.971]}, "notes_on_the_results": {"remarks": ["HSE06's highest filled and lowest empty levels at Γ, which may be a defect's, lie 3.14, 2.94, 3.07, 2.69 eV apart in the cells. It puts the six levels on each side of the gap 0.79 eV further apart, on average, than r²SCAN does.", "Tauc's line is fitted to the cells' mean r²SCAN spectrum of independent electrons, raised by that much, where α is 30,000 to 200,000 cm⁻¹. α first reaches 10,000 cm⁻¹ at 3.30 eV and 100,000 cm⁻¹ at 4.15 eV.", "The cells' own indices are 2.321, 2.337, 2.298, 2.362, and those cells' mean density is 6.221 g/cm³."]}, "run_times": ["melt and quench on the learned potential PET-MAD-S 1.6 (with VASP's single points, to correct its pressure), 6 runs (97 to 102 atoms): 5,162 to 5,473 s each on 4 vCPUs (AMD EPYC).", "r²SCAN+rVV10 relaxation in VASP, 6 runs (97 to 102 atoms): 451 to 1,592 s each on 16 vCPUs (AMD EPYC, Intel Xeon).", "r²SCAN response to a field in VASP, 4 runs (97 to 102 atoms): 3,948 to 6,723 s each on 16 vCPUs (AMD EPYC).", "r²SCAN+rVV10 force constants in VASP, 4 runs (97 to 102 atoms): 759 to 1,194 s each on 16 vCPUs (AMD EPYC).", "r²SCAN+rVV10 elastic constants in VASP, 6 runs (97 to 102 atoms): 1,117 to 2,439 s each on 16 vCPUs (AMD EPYC, Intel Xeon).", "HSE06 levels in VASP, 4 runs (97 to 102 atoms): 448 to 521 s each on 16 vCPUs (AMD EPYC).", "r²SCAN optical spectrum in VASP, 4 runs (97 to 102 atoms): 1,169 to 1,611 s each on 16 vCPUs (AMD EPYC)."]}